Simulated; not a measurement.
{"fragment": "AlH(CH3)2", "formula": "AlC2H7", "covered_by": "PF3*, 3 in the cell, or 2.9 a nm²", "face": "IrAl(110)", "about": "Part of a network of reactions for the thermal atomic layer deposition of IrAl on itself. The slab was cut from the crystal at rev-vdW-DF2's lattice (a = 3.006 Å), and is 6.5 Å thick, with its lowest 50% of atoms held and Al and Ir outermost. In rev-vdW-DF2 it had the lowest surface energy, by only 1 to 3%, of 8 endings of 5 low-index faces that aren't polar, each in its smallest cell, at chemical potentials midway between those of the film's equilibria with its two neighbouring solids. In rev-vdW-DF2's tests of this slab with Cl, CO and an adatom, a finer k-mesh than the energies' moved an energy of adsorption by up to 0.04 eV (2.2%), a wider cell (where the site was the same) by 0.02 eV (1.0%), and more held layers by 0.08 eV (4.1%), where the percentages are of those energies' mean size.", "method": "Plane-wave PAW DFT in our DFT code. rev-vdW-DF2 made the structures and vibrations, from starts that learned potentials proposed, and r²SCAN+rVV10, optB88-vdW and RPBE are single points on those structures. optB88-vdW is close kin to rev-vdW-DF2, so their agreement shows little. RPBE has no dispersion, so it binds large fragments too weakly, to the slab and to each other. A star marks what is adsorbed. Energies are electronic, with no zero-point energy unless they say so. PET-MAD ran with D3 dispersion. The slab is Al32Ir32, with its lowest 32 atoms held, in a cell of 1.02 nm² by 25 Å, with a dipole correction. Its k-mesh is 2×2 shifted for structures and 3×3 for energies, which are extrapolated from a Gaussian smearing of 0.2 eV. Each energy had a search for lower electronic states. rev-vdW-DF2's also tested for a magnet, and the other methods have spin only where it found one. In a bond or a structure the slab's atoms are marked (s) and the layer's (l), and z is from the slab's highest atom under the layer alone. Atoms count as bonded within 1.22 times the sum of their covalent radii plus 0.1 Å, and hollows of different stacking aren't told apart. Wavenumbers are with the slab held still, so by the reduced mass the stretch of a bond to one of its atoms is too low, by up to about half where that atom is much the lighter. The layer is held still too, so the stretch of a heavy atom's bond to one of its light atoms can be several times too low. The layer's copies are spectators, and whatever the equation names is added to them. Every structure has that same count, which stay whole on the slab but are arranged anew, and its energy is taken against the layer alone, as its own search arranged it, which needn't be the lowest way. What is added can squeeze the spectators into the rest of a small cell, which can cost more than on a wide face at this coverage. Only a metal atom that is added, bare or in a complex, may bond to spectators, and not if one of its ligands is their like. Any other bond to one counts as another species, and so as another step. Whether such a layer would form, or last at a process's temperature, isn't tested here.", "the_layer_alone_in_rev-vdW-DF2": {"copies_by_their_bonds": {"P to 1 Ir": 3}}, "known_errors": ["Against 9 binding energies of H, O and small molecules on Ru, Rh and Ir, derived from measurements, the mean absolute error was 0.33 eV (29% of the mean size) in rev-vdW-DF2, 0.49 (43%) in r²SCAN+rVV10, 0.33 (29%) in optB88-vdW and 0.29 (25%) in RPBE. In rev-vdW-DF2, all of them were too strong. RPBE's error is mostly that of NH₃ and two alkanes, which it binds too weakly or not at all. In rev-vdW-DF2, 7 differences between them of over 0.2 eV (0.61 on average) were 25% off, and 100% had the right sign. So rev-vdW-DF2 missed our pass mark (0.2 eV and 25%, with differences under 50% off and 85% right in sign). Trends between faces are barely tested. No measured case had a halogen, a precursor or a large ligand, or was on Mo or a compound.", "In all 26 whole reactions that were checked against tabulated enthalpies (of metal halides, carbonyls and RuO₄), all four methods put the way from the gaseous precursor to the film too far uphill, by a mean 1.6 to 1.9 eV a molecule (47% to 57% of the mean size). Their spread doesn't show this error, and how it's shared among the steps is unknown.", "That check is of clean faces. Among spectators only two values were checked, water's binding among O on Ru and CO's barrier to burning among O on Rh (with 0.44 of a layer, against the measured 0.5), and the mean absolute error was 0.18 eV (20% of the mean size) in rev-vdW-DF2, 0.33 (37%) in r²SCAN+rVV10, 0.18 (21%) in optB88-vdW and 0.27 (30%) in RPBE. These are too few for a pass.", "A lower arrangement may exist. A fragment that is no step's reactant has seldom had such a start.", "Of 161 random states and tops on covered faces, a search twice as long from another seed found one lower by over 0.1 eV for 29 (18%), by 1.12 eV at most, and only a higher one for 25. It found one for 1 of the 2 that had none.", "In 14 random cases with no spin in the narrower cells, VASP's r²SCAN+rVV10 gave the saddles' heights over their two ends within 0.008 eV of this program's on average (1.0% of their mean size), and 0.04 eV at worst."], "search": "The learned potential PET-MAD relaxed 56 starts, and then 32 changes to the lowest. The starts brought the free molecule down onto the layer or into a hole in it, or took its poses from the clean face, so a lower form may lie behind a barrier. One more had DFT's state on the clean face, held while the spectators settled. Some were set aside, as it broke up (3 starts); a spectator broke up (1 start). Another learned potential relaxed the lowest again. DFT relaxed 6 of the proposed structures.", "reaction": "AlH(CH3)2(g) → AlH(CH3)2*", "its_energy_eV": {"covered": {"rev-vdW-DF2": -2.65, "r²SCAN+rVV10": -3.08, "optB88-vdW": -2.63, "RPBE": -1.56, "range": "1.52 eV, 61% of their mean size (0.45 eV without RPBE)", "signs": "agree"}, "clean": {"rev-vdW-DF2": -2.85, "r²SCAN+rVV10": -3.22, "optB88-vdW": -2.78, "RPBE": -2.13}}, "rise_from_the_clean_face_eV": {"rev-vdW-DF2": 0.2, "r²SCAN+rVV10": 0.14, "optB88-vdW": 0.15, "RPBE": 0.58, "range": "0.44 eV, 164% of their mean size (0.06 eV without RPBE)", "signs": "agree"}, "entrance": "PET-MAD pressed the molecule through the layer onto the slab and lifted it off in several ways, and DFT relaxed only the highest point of the lowest one or two, with the height of its centre held and springs that keep its bonds from stretching far, which can raise it. A point whose layer then moved by over 0.8 Å is passed over, so the easiest way in may be lower. It lay 3.3 Å from the slab, and at -0.31 eV against the free molecule in rev-vdW-DF2. So no clear barrier over the gas was seen, but the potential may hide one further in. The layer moved by up to 0.7 Å in that relaxation, so a point further in may lie higher.", "in_rev-vdW-DF2": {"bonded": "Al to 2 Al and 2 Ir; H to 1 Ir", "bonded_on_the_clean_face": "Al to 2 Al and 2 Ir; H to 1 Ir", "bonds_to_the_slab_Å": {"Al1–Ir(s)": [2.52, 2.95], "Al1–Al(s)": [3.04, 3.1], "H10–Ir(s)": [1.64]}, "own_bonds_Å": {"Al1–C2": 1.97, "Al1–C6": 1.97}, "bader_charge_e": 0.49, "bader_charges_e": {"Al1": 2.16, "C2": -0.71, "C6": -0.71}, "work_function_eV": {"the_layer_alone": 5.23, "with_it": 5.17}, "wavenumbers_cm-1": "86 88 128 138 145 170 224 237 243 255 545 580 589 628 657 703 738 1168 1176 1387 1395 1401 1414 1947 2923 2924 2989 2992 3023 3027", "to_the_nearest_spectators_Å": ["H9–F(l) 2.38", "H4–F(l) 2.38", "H10–F(l) 2.56"], "structure_Å": "Al1 0.00 0.00 2.11; C2 1.34 -0.93 3.21; H3 1.71 -0.17 3.92; H4 2.23 -1.34 2.71; H5 0.88 -1.74 3.80; C6 -1.30 0.95 3.25; H7 -0.68 1.56 3.94; H8 -1.87 0.24 3.87; H9 -2.00 1.64 2.77; H10 -1.46 -1.44 1.50; Al(s) -2.02 0.90 -0.07; Al(s) 1.47 -1.59 -0.03; Ir(s) 0.58 0.86 -0.19; Ir(s) -1.13 -1.60 -0.10; F(l) -4.34 1.92 3.05; F(l) 3.21 -3.47 3.07; F(l) -2.12 -3.34 3.09"}, "doubts": ["Some of these results are doubtful; see the notes after them."], "notes_on_the_results": {"doubts": ["AlH(CH3)2* on the clean face is 0.72 eV higher in rev-vdW-DF2 in the lowest pose found with no bond past the usual limit.", "On PET-MAD 61 of 112 starts of AlH(CH3)2* on the clean face broke up, so it may split as it lands. Its state is only the lowest that stayed whole."]}, "run_times": ["a search for a fragment's layers with the learned potential PET-MAD (96 atoms): 1,671 s on 16 vCPUs (AMD EPYC).", "anneals by molecular dynamics, and relaxations with a learned potential, and not DFT (76 atoms): 103 s on one shared H100.", "relaxations with a learned potential, and not DFT, 2 runs (76 to 86 atoms): 1 to 2 s each on one shared H100.", "rev-vdW-DF2 relaxation of a slab in our DFT code, 11 runs (76 to 86 atoms): 43 to 369 s each on 16 vCPUs (AMD EPYC, Intel Xeon).", "rev-vdW-DF2 single point on a slab in our DFT code, with a search for lower electronic states, 7 runs (76 to 86 atoms): 18 to 743 s each on 16 vCPUs (AMD EPYC, Intel Xeon).", "a search for a fragment's poses with the learned potential PET-MAD (74 atoms): 542 s on 16 vCPUs (AMD EPYC).", "a search for a fragment's poses among spectators with the learned potential PET-MAD (86 atoms): 674 s on 16 vCPUs (AMD EPYC).", "a search for spectators' places around a held fragment with the learned potential PET-MAD (86 atoms): 118 s on 16 vCPUs (AMD EPYC).", "r²SCAN+rVV10 single point on a slab in our DFT code, with a search for lower electronic states, 4 runs (76 to 86 atoms): 124 to 322 s each on 16 vCPUs (AMD EPYC, Intel Xeon).", "optB88-vdW single point on a slab in our DFT code, with a search for lower electronic states, 4 runs (76 to 86 atoms): 57 to 118 s each on 16 vCPUs (Intel Xeon).", "RPBE single point on a slab in our DFT code, with a search for lower electronic states, 4 runs (76 to 86 atoms): 38 to 50 s each on 16 vCPUs (AMD EPYC, Intel Xeon).", "rev-vdW-DF2 force constants of an adsorbate by finite differences in our DFT code, 2 runs (86 atoms): 455 to 481 s each on 16 vCPUs (Intel Xeon).", "rev-vdW-DF2 relaxation with a molecule's height held in our DFT code, with the learned potential PET-MAD choosing the steps, 2 runs (86 atoms): 113 to 277 s each on 16 vCPUs (AMD EPYC, Intel Xeon)."]}